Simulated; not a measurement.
{"formula": "YbPd2Si2", "space_group": "I4/mmm", "property": "plasma frequency and Fermi velocity", "method": {"name": "r²SCAN", "program": "The DFT code and BoltzTraP2 26.3.1", "known_error": "In our tests on 28 metals, its plasma frequencies missed the measured ones by 13% in the median and were mostly too high, most of all in the magnets Fe and FeSn, at 1.7 and 2.6 times the measured."}, "notes": ["BoltzTraP2 interpolated the bands from 1470 irreducible k-points. The sums over the Fermi surface are at 300 K, without spin–orbit coupling. The plasma frequency is Drude's, unscreened. All electrons are taken to have one mean free path λ, which isn't calculated. Correlations that make electrons heavier are left out.", "These are the figures of the magnetic order that is given, and can change much with that order.", "The remaining notes are on the crystal's structure and ground state.", "r²SCAN binds trivalent Yb too weakly, by about 0.6 eV for each Yb atom beyond its usual error, and divalent YbCl₂ by 0.4, in our tests against measurement. It also puts Yb's filled 4f levels too high, which narrows the gap of a compound of divalent Yb or closes it."], "caution": "The crystal's structure or ground state is in some doubt; see the notes after the results.", "values": {"plasma_frequency_eV": 4.33, "rms_fermi_velocity_1e5_m_per_s": 3.41, "resistivity_times_mean_free_path_1e-16_ohm_m2": 11.8, "lowest_plasma_frequency_eV": 4.16, "highest_plasma_frequency_eV": 4.66, "resistivity_times_mean_free_path_along_best_axis_1e-16_ohm_m2": 10.4, "resistivity_times_mean_free_path_along_worst_axis_1e-16_ohm_m2": 12.6, "spin_polarisation_of_current_percent": 31}, "structure": {"cell": {"a": 4.141, "c": 9.893}, "sites": [["Yb", "2a", 0, 0, 0], ["Pd", "4d", 0, 0.5, 0.25], ["Si", "4e", 0, 0, 0.3822]], "relaxed_in": "r²SCAN", "starting_structure": "a calculated one from the Materials Project"}, "ground_state": {"method": "r²SCAN", "program": "dft", "energy_above_hull_meV_per_atom": 0, "magnetic_order": "ferromagnetic", "kind_of_order_is_decided_in_this_method": false}, "notes_on_the_results": {"notes": ["The plasma frequency is 4.16 eV in the ab plane and 4.66 along c, with a root mean square of 4.33.", "The resistivity times λ is 12.6 × 10⁻¹⁶ Ω m² in the ab plane and 10.4 along c, with a harmonic mean of 11.8.", "The mean plasma frequency is 3.51 eV for the majority spin and 2.54 eV for the minority spin, which add in squares. In these sums the two spins have 0.23 and 0.81 states per eV and atom, with root-mean-square velocities of 5.85 and 2.26 × 10⁵ m/s. With one relaxation time, the current's spin polarisation is 31%, in favour of the majority spin.", "The remaining notes are on the crystal's structure and ground state.", "The magnetic order is undecided, since the lowest states are too close to rank with confidence. DFT often gives a metal weak moments that the real one lacks, so this one's may not be real."]}, "run_times": {"this_property": ["r²SCAN single point with band energies (5 atoms, 1,152 k-points, bands at 89 k-points, spin-polarised): 79 s on 4 vCPUs (AMD EPYC).", "r²SCAN single point with band energies, 7 runs (5 atoms, 1,152 k-points, spin-polarised): from 25 s (bands at 264 k-points) to 40 s (bands at 735 k-points) on 16 vCPUs (AMD EPYC), summing to 3.4 min.", "BoltzTraP2, band interpolation and Boltzmann transport, 4 runs (5 atoms, 14 bands): from 13 s (89 irreducible k-points) to 28 s (1,470 irreducible k-points) on 4 vCPUs (AMD EPYC), summing to 72 s.", "Together these used 64 vCPU-minutes."]}}